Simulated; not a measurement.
{"formula": "BaCaAl4O8", "space_group": "P-31m", "property": "orbital make-up of the electronic states", "method": {"name": "r²SCAN, with Löwdin's projections of the states", "program": "our DFT code", "known_error": "In our tests on 61 crystals, our DFT code and VASP agreed within 0.05 eV on a centre and 1 point on a share nine times in ten, but another choice of orbitals often changes a share by 10 to 60% of itself, and typically moves a centre by 0.1 eV, or by 0.3 for an early metal's d and 0.7 for a metal's p."}, "notes": ["Our DFT code projects the states on free atoms' orbitals, made orthogonal by Löwdin's method, and our own script averages over energy, so counts and shares are approximate.", "A shell's centre is the mean energy of the middle 80% of its filled states, over all its element's atoms, and its marks are the means around their 10% and 90% points. Its count includes its share of the bonds, so a formally empty shell has one too.", "What a shell has below the lowest energy that is counted, as in the 2s bands of N, O and F, is left out, so its count can be short.", "Energies are from the valence-band top, and states are counted down to −12 eV, or −17 for Ba 5p. A shell may have gaps between its marks, so its centre is a mean and needn't be a level. Weight in a distant band can pull a mark far out, and the centre too.", "The shares of the highest filled and the lowest empty state are means over any states that are degenerate with them. Those within 0.3 eV can differ, since a flatter band nearby can outweigh that state.", "The empty d shells of Ba and Ca are projected on for the shares, and not for the counts.", "The d shells of Ba and Ca are wide enough to take in part of the neighbours' states, so their weight in the filled states can be too high.", "These states are calculated without spin–orbit coupling, which would split Ba 5p.", "The remaining notes are on the crystal's structure and ground state.", "The gap in r²SCAN is typically 20 to 30% too narrow, by our tests."], "caution": "Some of these results are doubtful; see the notes after them.", "values": {"filled_shells": {"Ba 5p": {"electrons_per_atom": 5.9, "centre_eV": -10.34, "lower_mark_eV": -10.4, "upper_mark_eV": -9.4}, "Al 3p": {"electrons_per_atom": 0.7, "centre_eV": -3.06, "lower_mark_eV": -5.1, "upper_mark_eV": -1.4}, "O 2p": {"electrons_per_atom": 5.3, "centre_eV": -1.95, "lower_mark_eV": -4.3, "upper_mark_eV": -0.4}}, "shares_within_0.3_eV_of_the_valence_band_top_percent": {"O 2p": 95, "Ba 5d": 2, "Al 3p": 1, "the rest": 2}, "shares_within_0.3_eV_of_the_conduction_band_bottom_percent": {"Al 3p": 3, "O 2p": 3, "Ba 5d": 1, "the rest": 92}, "shares_of_the_highest_filled_state_percent": {"O 2p": 96, "Al 3p": 1, "the rest": 2}, "shares_of_the_lowest_empty_state_percent": {"Al 3p": 2, "O 2p": 1, "Ba 5d": 1, "the rest": 96}}, "structure": {"cell": {"a": 5.226, "c": 7.551}, "sites": [["Ba", "1a", 0, 0, 0], ["Ca", "1b", 0, 0, 0.5], ["Al", "4h", "1/3", "2/3", 0.232], ["O", "2c", "1/3", "2/3", 0], ["O", "6k", 0.354, 0, 0.2995]], "relaxed_in": "r²SCAN", "starting_structure": "a calculated one from the Open Quantum Materials Database"}, "ground_state": {"method": "r²SCAN", "program": "our DFT code", "energy_above_hull_meV_per_atom": 0, "magnetic_order": "none"}, "notes_on_the_results": {"notes": ["The highest energy at which Ba 5p holds most of the states is −10.14 eV, and the next band begins 4.90 eV above that.", "The rest of the states lies in shells that aren't named, such as most elements' outer s, or in no orbital, as between the atoms. At the conduction-band bottom it is so large that the named shells are a poor description. Most metals' empty p shells aren't projected on, so their neighbours' counts and shares take in part of that weight."]}, "run_times": {"this_property": ["Our DFT code, r²SCAN single point with density of states, 2 runs (14 atoms, 144 k-points, 1,152-point k-mesh for the density of states): 10 to 14 s each on 16 vCPUs (AMD EPYC).", "Of these, the runs added for the analysis of the shells (methods run: r²SCAN) used 2.7 vCPU-minutes.", "Of these, the runs added for the analysis of the band edges (methods run: r²SCAN) used 3.7 vCPU-minutes.", "A calculation may also rest on runs that weren't added for it."]}}